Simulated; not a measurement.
{"pair": "He–Si", "atomic_numbers": [2, 14], "series": ["Short-range repulsion between He and another atom", "Short-range repulsion between Si and another atom"], "about": "The energy of two neutral atoms as they're pushed together, over that of the separate atoms in the same method. It sets how an ion scatters and slows in plasma etching, sputtering and implantation. Each value is that of the lowest electronic state found with the nuclei at rest. A real collision can be too fast to stay in that state, and can eject electrons, and in a solid the neighbours change the last few eV.", "method": "All-electron calculations in PySCF, spin-unrestricted, with scalar relativity (spin-free X2C), Gaussian nuclei, density fitting and no spin–orbit coupling. The basis is Dyall's uncontracted all-electron triple-zeta one, to which we added even-tempered diffuse functions, and d and f functions in its gaps. It has no counterpoise correction. Of the functionals, r²SCAN is the main one, and only ωB97M-V has a term for dispersion.", "search": "At each distance r²SCAN searched the spins and the numbers of filled σ, π, δ and φ orbitals, in the like double-zeta basis, with real orbitals and the symmetry C2v. It moved one electron at a time, tried the neighbouring distances' configurations and orbitals, and tried opposite spins on the two atoms. The other methods ranked up to twelve of its configurations within 2 eV of its lowest, in that basis. Its own lowest few and each of theirs were then run in the triple-zeta basis, where each method gives its lowest. They all start from r²SCAN's orbitals, so they can miss a state that it puts higher or lacks, as where Hartree–Fock would part the two spins further, or slide into another of the same symmetry. No solution's stability was tested, so one may be a saddle point, and too high. For each free atom, up to eight within 2 eV were run in every method. A d-block atom was also run from every high-spin filling of its s and d orbitals, and of their hybrids. Under about 100 eV, Hartree–Fock then made a like search of its own for the pair, and gives the lower of its two results. MP2 and CCSD(T) weren't run on that search's states.", "correlated_methods": "CCSD(T) is unrestricted MP2 in the triple-zeta basis, plus the difference between CCSD(T) and MP2 in the double-zeta one, without its highest empty orbitals. For the pair it's the lowest over the configurations that are lowest in r²SCAN, ωB97M-V or MP2. A run with an amplitude over 0.6 has broken down, and isn't counted, for the pair or for an atom. CCSD(T) also needs the same Hartree–Fock determinant in both bases. So under 100 eV it isn't given where a jump in the difference between their MP2 correlation energies suggests otherwise, as at about 0.2% of points. MP2 and CCSD(T) correlate all 16 electrons.", "formulas": "ZBL, Kr–C and Molière aren't calculations of this pair. They're the general screened Coulomb formulas that simulators of sputtering and implantation use, with the last two on Firsov's screening length, as in SDTrimSP's manual (Mutzke et al., report IPP 2019-02).", "numerical_checks": "A sample of 89 pairs was searched again, about twice as widely. Atoms with open d shells are the hardest to search, and there is one such atom in 39 of those pairs, and two in 14. Of the sample's 1845 distances, the second search was over 0.05 eV lower at 5 (at worst by 0.08 eV, for Mg–La at 2.2 Å, or 4% of its energy of 2.11 eV), and the first at 4 (at worst by 0.12 eV, for Br–Zr at 2 Å, or 7.1% of its energy of -1.67 eV). At 24 test geometries of 12 pairs, a much finer grid, exact integrals on the same density, and dropping fewer nearly dependent functions each moved r²SCAN's repulsion by at most 0.004 eV, and at most 0.7%.", "lab_check": "This sort of pair hasn't been checked against measurements, which we have only for pairs of noble gases. Pairs of noble gases missed our check against 26 curves of 14 pairs, which were fitted to the scattering of fast beams between 1954 and 1974, and mostly come from one review (Leonas, Sov. Phys. Usp. 15, 266 (1973)). At the middles of those curves, from 0.4 to 78 eV, r²SCAN's closest approach is off by a mean 5.4% (the mark was 5%, the signed mean is +3.7% and the worst 13%), CCSD(T)'s by 5.4% and the ZBL formula's by 9.7%. In its changes between pairs, of a mean 0.61 Å, r²SCAN is off by 21% (the mark was a third), with the right sign in 219 of the 222 over 0.1 Å.", "free_atoms_in_r²SCAN": {"He": {"spin": 0, "highest_filled_level_eV": -16.54}, "Si": {"spin": 2, "highest_filled_level_eV": -4.9}}, "energies_eV": [{"distance_Å": 0.05, "r²SCAN": 5835.7, "LDA": 5836.2, "PBE0": 5835.9, "ωB97M-V": 5836.2, "Hartree–Fock": 5837.3, "MP2": 5836.1, "CCSD(T)": 5836.2, "ZBL": 5761.5, "Kr–C": 5996.0, "Molière": 5710.7}, {"distance_Å": 0.07, "r²SCAN": 3751.7, "LDA": 3751.5, "PBE0": 3751.9, "ωB97M-V": 3752.5, "Hartree–Fock": 3753.4, "MP2": 3752.2, "CCSD(T)": 3752.3, "ZBL": 3666.4, "Kr–C": 3847.0, "Molière": 3658.4}, {"distance_Å": 0.1, "r²SCAN": 2257.7, "LDA": 2257.2, "PBE0": 2257.8, "ωB97M-V": 2258.5, "Hartree–Fock": 2259.3, "MP2": 2258.1, "CCSD(T)": 2258.2, "ZBL": 2188.7, "Kr–C": 2316.6, "Molière": 2207.0}, {"distance_Å": 0.125, "r²SCAN": 1595.6, "LDA": 1594.9, "PBE0": 1595.6, "ωB97M-V": 1596.0, "Hartree–Fock": 1596.8, "MP2": 1595.7, "CCSD(T)": 1595.8, "ZBL": 1548.5, "Kr–C": 1648.8, "Molière": 1574.1}, {"distance_Å": 0.15, "r²SCAN": 1178.0, "LDA": 1177.4, "PBE0": 1177.9, "ωB97M-V": 1178.3, "Hartree–Fock": 1179.1, "MP2": 1177.9, "CCSD(T)": 1178.0, "ZBL": 1148.9, "Kr–C": 1230.7, "Molière": 1176.9}, {"distance_Å": 0.2, "r²SCAN": 705.9, "LDA": 705.1, "PBE0": 705.7, "ωB97M-V": 705.9, "Hartree–Fock": 706.7, "MP2": 705.7, "CCSD(T)": 705.7, "ZBL": 693.2, "Kr–C": 753.2, "Molière": 721.9}, {"distance_Å": 0.25, "r²SCAN": 466.1, "LDA": 464.9, "PBE0": 465.8, "ωB97M-V": 466.0, "Hartree–Fock": 467.0, "MP2": 465.9, "CCSD(T)": 465.9, "ZBL": 452.5, "Kr–C": 500.5, "Molière": 481.3}, {"distance_Å": 0.3, "r²SCAN": 331.1, "LDA": 329.7, "PBE0": 330.9, "ωB97M-V": 331.1, "Hartree–Fock": 332.3, "MP2": 331.1, "CCSD(T)": 331.1, "ZBL": 311.1, "Kr–C": 351.0, "Molière": 339.7}, {"distance_Å": 0.35, "r²SCAN": 247.2, "LDA": 245.6, "PBE0": 247.1, "ωB97M-V": 247.4, "Hartree–Fock": 248.9, "MP2": 247.6, "CCSD(T)": 247.6, "ZBL": 222.0, "Kr–C": 255.7, "Molière": 250.2}, {"distance_Å": 0.4, "r²SCAN": 189.2, "LDA": 187.6, "PBE0": 189.1, "ωB97M-V": 189.4, "Hartree–Fock": 191.0, "MP2": 189.8, "CCSD(T)": 189.7, "ZBL": 163.1, "Kr–C": 191.6, "Molière": 190.3}, {"distance_Å": 0.45, "r²SCAN": 145.7, "LDA": 144.3, "PBE0": 145.7, "ωB97M-V": 145.9, "Hartree–Fock": 147.4, "MP2": 146.3, "CCSD(T)": 146.3, "ZBL": 122.5, "Kr–C": 146.8, "Molière": 148.5}, {"distance_Å": 0.5, "r²SCAN": 112.2, "LDA": 111.0, "PBE0": 112.2, "ωB97M-V": 112.4, "Hartree–Fock": 113.5, "MP2": 112.6, "CCSD(T)": 112.6, "ZBL": 93.86, "Kr–C": 114.4, "Molière": 118.3}, {"distance_Å": 0.6, "r²SCAN": 66.43, "LDA": 65.58, "PBE0": 66.4, "ωB97M-V": 66.53, "Hartree–Fock": 67.21, "MP2": 66.64, "CCSD(T)": 66.65, "ZBL": 57.69, "Kr–C": 72.41, "Molière": 78.49}, {"distance_Å": 0.7, "r²SCAN": 39.45, "LDA": 38.81, "PBE0": 39.45, "ωB97M-V": 39.56, "Hartree–Fock": 39.95, "MP2": 39.57, "CCSD(T)": 39.59, "ZBL": 37.21, "Kr–C": 47.83, "Molière": 54.41}, {"distance_Å": 0.8, "r²SCAN": 23.59, "LDA": 23.08, "PBE0": 23.62, "ωB97M-V": 23.72, "Hartree–Fock": 23.96, "MP2": 23.7, "CCSD(T)": 23.73, "ZBL": 24.91, "Kr–C": 32.65, "Molière": 38.85}, {"distance_Å": 0.9, "r²SCAN": 14.26, "LDA": 13.8, "PBE0": 14.29, "ωB97M-V": 14.4, "Hartree–Fock": 14.56, "MP2": 14.38, "CCSD(T)": 14.4, "ZBL": 17.16, "Kr–C": 22.89, "Molière": 28.33}, {"distance_Å": 1.0, "r²SCAN": 8.75, "LDA": 8.323, "PBE0": 8.776, "ωB97M-V": 8.889, "Hartree–Fock": 9.016, "MP2": 8.882, "CCSD(T)": 8.899, "ZBL": 12.1, "Kr–C": 16.41, "Molière": 20.98}, {"distance_Å": 1.1, "r²SCAN": 5.48, "LDA": 5.072, "PBE0": 5.497, "ωB97M-V": 5.614, "Hartree–Fock": 5.733, "MP2": 5.632, "CCSD(T)": 5.641, "ZBL": 8.697, "Kr–C": 11.98, "Molière": 15.72}, {"distance_Å": 1.2, "r²SCAN": 3.526, "LDA": 3.129, "PBE0": 3.531, "ωB97M-V": 3.647, "Hartree–Fock": 3.775, "MP2": 3.695, "CCSD(T)": 3.694, "ZBL": 6.348, "Kr–C": 8.886, "Molière": 11.89}, {"distance_Å": 1.3, "r²SCAN": 2.34, "LDA": 1.954, "PBE0": 2.333, "ωB97M-V": 2.443, "Hartree–Fock": 2.586, "MP2": 2.52, "CCSD(T)": 2.511, "ZBL": 4.696, "Kr–C": 6.678, "Molière": 9.059}, {"distance_Å": 1.4, "r²SCAN": 1.603, "LDA": 1.229, "PBE0": 1.583, "ωB97M-V": 1.684, "Hartree–Fock": 1.843, "MP2": 1.784, "CCSD(T)": 1.768, "ZBL": 3.515, "Kr–C": 5.075, "Molière": 6.946}, {"distance_Å": 1.5, "r²SCAN": 1.131, "LDA": 0.769, "PBE0": 1.098, "ωB97M-V": 1.186, "Hartree–Fock": 1.357, "MP2": 1.301, "CCSD(T)": 1.281, "ZBL": 2.658, "Kr–C": 3.894, "Molière": 5.354}, {"distance_Å": 1.6, "r²SCAN": 0.817, "LDA": 0.471, "PBE0": 0.773, "ωB97M-V": 0.846, "Hartree–Fock": 1.022, "MP2": 0.966, "CCSD(T)": 0.945, "ZBL": 2.029, "Kr–C": 3.011, "Molière": 4.146}, {"distance_Å": 1.8, "r²SCAN": 0.444, "LDA": 0.142, "PBE0": 0.388, "ωB97M-V": 0.432, "Hartree–Fock": 0.598, "MP2": 0.539, "CCSD(T)": 0.522, "ZBL": 1.213, "Kr–C": 1.837, "Molière": 2.514}, {"distance_Å": 2.0, "r²SCAN": 0.242, "LDA": -0.002, "PBE0": 0.189, "ωB97M-V": 0.213, "Hartree–Fock": 0.35, "MP2": 0.29, "CCSD(T)": 0.28, "ZBL": 0.747, "Kr–C": 1.144, "Molière": 1.544}, {"distance_Å": 2.2, "r²SCAN": 0.127, "LDA": -0.057, "PBE0": 0.085, "ωB97M-V": 0.095, "Hartree–Fock": 0.199, "MP2": 0.144, "CCSD(T)": 0.14, "ZBL": 0.473, "Kr–C": 0.723, "Molière": 0.958}, {"distance_Å": 2.4, "r²SCAN": 0.064, "LDA": -0.07, "PBE0": 0.032, "ωB97M-V": 0.035, "Hartree–Fock": 0.11, "MP2": 0.064, "CCSD(T)": 0.063, "ZBL": 0.307, "Kr–C": 0.462, "Molière": 0.599}, {"distance_Å": 2.6, "r²SCAN": 0.03, "LDA": -0.064, "PBE0": 0.007, "ωB97M-V": 0.006, "Hartree–Fock": 0.058, "MP2": 0.023, "CCSD(T)": 0.023, "ZBL": 0.203, "Kr–C": 0.298, "Molière": 0.377}], "closest_approach": {"about": "The turning point of a head-on collision with that energy in the centre-of-mass frame, by interpolating each method's energies.", "values": [{"energy_eV": 1, "distance_Å": {"r²SCAN": 1.537, "LDA": 1.444, "PBE0": 1.526, "ωB97M-V": 1.55, "Hartree–Fock": 1.608, "MP2": 1.588, "CCSD(T)": 1.581, "ZBL": 1.878, "Kr–C": 2.058, "Molière": 2.182}, "formulas'_errors_in_%_of_r²SCAN's_distance": {"ZBL": 22.2, "Kr–C": 33.9, "Molière": 41.9}, "of_the_methods_but_Hartree–Fock": {"spread_in_%_of_r²SCAN's_distance": 9.4, "against_ZBL": "all stop the atoms closer together"}}, {"energy_eV": 3, "distance_Å": {"r²SCAN": 1.239, "LDA": 1.209, "PBE0": 1.239, "ωB97M-V": 1.248, "Hartree–Fock": 1.259, "MP2": 1.253, "CCSD(T)": 1.253, "ZBL": 1.456, "Kr–C": 1.601, "Molière": 1.729}, "formulas'_errors_in_%_of_r²SCAN's_distance": {"ZBL": 17.6, "Kr–C": 29.3, "Molière": 39.6}, "of_the_methods_but_Hartree–Fock": {"spread_in_%_of_r²SCAN's_distance": 3.6, "against_ZBL": "all stop the atoms closer together"}}, {"energy_eV": 10, "distance_Å": {"r²SCAN": 0.972, "LDA": 0.963, "PBE0": 0.973, "ωB97M-V": 0.975, "Hartree–Fock": 0.978, "MP2": 0.975, "CCSD(T)": 0.975, "ZBL": 1.057, "Kr–C": 1.16, "Molière": 1.263}, "formulas'_errors_in_%_of_r²SCAN's_distance": {"ZBL": 8.7, "Kr–C": 19.3, "Molière": 29.9}, "of_the_methods_but_Hartree–Fock": {"spread_in_%_of_r²SCAN's_distance": 1.2, "against_ZBL": "all stop the atoms closer together"}}, {"energy_eV": 30, "distance_Å": {"r²SCAN": 0.753, "LDA": 0.749, "PBE0": 0.753, "ωB97M-V": 0.754, "Hartree–Fock": 0.756, "MP2": 0.754, "CCSD(T)": 0.754, "ZBL": 0.753, "Kr–C": 0.823, "Molière": 0.881}, "formulas'_errors_in_%_of_r²SCAN's_distance": {"ZBL": -0.1, "Kr–C": 9.3, "Molière": 17.1}, "of_the_methods_but_Hartree–Fock": {"spread_in_%_of_r²SCAN's_distance": 0.6, "against_ZBL": "they disagree on the sign"}}, {"energy_eV": 100, "distance_Å": {"r²SCAN": 0.522, "LDA": 0.52, "PBE0": 0.522, "ωB97M-V": 0.522, "Hartree–Fock": 0.524, "MP2": 0.523, "CCSD(T)": 0.523, "ZBL": 0.4878, "Kr–C": 0.528, "Molière": 0.539}, "formulas'_errors_in_%_of_r²SCAN's_distance": {"ZBL": -6.5, "Kr–C": 1.2, "Molière": 3.4}, "of_the_methods_but_Hartree–Fock": {"spread_in_%_of_r²SCAN's_distance": 0.5, "against_ZBL": "all stop the atoms farther apart"}}, {"energy_eV": 300, "distance_Å": {"r²SCAN": 0.3162, "LDA": 0.3153, "PBE0": 0.3161, "ωB97M-V": 0.3162, "Hartree–Fock": 0.3169, "MP2": 0.3162, "CCSD(T)": 0.3162, "ZBL": 0.3052, "Kr–C": 0.3241, "Molière": 0.3196}, "formulas'_errors_in_%_of_r²SCAN's_distance": {"ZBL": -3.5, "Kr–C": 2.5, "Molière": 1.1}, "of_the_methods_but_Hartree–Fock": {"spread_in_%_of_r²SCAN's_distance": 0.3, "against_ZBL": "all stop the atoms farther apart"}}, {"energy_eV": 1000, "distance_Å": {"r²SCAN": 0.1648, "LDA": 0.1647, "PBE0": 0.1648, "ωB97M-V": 0.1648, "Hartree–Fock": 0.1649, "MP2": 0.1648, "CCSD(T)": 0.1648, "ZBL": 0.1628, "Kr–C": 0.1699, "Molière": 0.1655}, "formulas'_errors_in_%_of_r²SCAN's_distance": {"ZBL": -1.2, "Kr–C": 3.1, "Molière": 0.4}, "of_the_methods_but_Hartree–Fock": {"spread_in_%_of_r²SCAN's_distance": 0.0, "against_ZBL": "all stop the atoms farther apart"}}, {"energy_eV": 3000, "distance_Å": {"r²SCAN": 0.0822, "LDA": 0.0822, "PBE0": 0.0822, "ωB97M-V": 0.0822, "Hartree–Fock": 0.0823, "MP2": 0.0822, "CCSD(T)": 0.0822, "ZBL": 0.0807, "Kr–C": 0.0837, "Molière": 0.0808}, "formulas'_errors_in_%_of_r²SCAN's_distance": {"ZBL": -1.9, "Kr–C": 1.8, "Molière": -1.7}, "of_the_methods_but_Hartree–Fock": {"spread_in_%_of_r²SCAN's_distance": 0.0, "against_ZBL": "all stop the atoms farther apart"}}]}, "momentum_transfer_cross_section": {"about": "The classical scattering integral of 1 − cos θ over the impact area, at that energy in the centre-of-mass frame, by our own quadrature. A calculated curve counts only where it's positive, so the pair's attraction is left out. The nuclear stopping is the energy that the moving atom loses to one at rest, integrated over the impact area, and so is that area times half its loss in a head-on collision. It's for the elements' mean masses, and leaves out electronic stopping.", "values": [{"energy_eV": 100, "area_Å²": {"r²SCAN": 1.11, "LDA": 1.1, "PBE0": 1.11, "ωB97M-V": 1.11, "Hartree–Fock": 1.12, "MP2": 1.11, "CCSD(T)": 1.11, "ZBL": 1.01, "Kr–C": 1.2, "Molière": 1.32}, "formulas'_errors_in_%_of_r²SCAN's_area": {"ZBL": -8.7, "Kr–C": 8.3, "Molière": 18.4}, "nuclear_stopping": {"He on Si": {"energy_in_the_laboratory_eV": 114, "eV_Å²": {"r²SCAN": 27.7, "ZBL": 25.3}}, "Si on He": {"energy_in_the_laboratory_eV": 802, "eV_Å²": {"r²SCAN": 194.0, "ZBL": 177.0}}}}, {"energy_eV": 300, "area_Å²": {"r²SCAN": 0.484, "LDA": 0.481, "PBE0": 0.484, "ωB97M-V": 0.485, "Hartree–Fock": 0.488, "MP2": 0.485, "CCSD(T)": 0.485, "ZBL": 0.427, "Kr–C": 0.493, "Molière": 0.497}, "formulas'_errors_in_%_of_r²SCAN's_area": {"ZBL": -11.8, "Kr–C": 1.7, "Molière": 2.6}, "nuclear_stopping": {"He on Si": {"energy_in_the_laboratory_eV": 343, "eV_Å²": {"r²SCAN": 36.2, "ZBL": 32.0}}, "Si on He": {"energy_in_the_laboratory_eV": 2405, "eV_Å²": {"r²SCAN": 254.0, "ZBL": 224.0}}}}, {"energy_eV": 1000, "area_Å²": {"r²SCAN": 0.144, "LDA": 0.144, "PBE0": 0.144, "ωB97M-V": 0.144, "Hartree–Fock": 0.145, "MP2": 0.144, "CCSD(T)": 0.144, "ZBL": 0.138, "Kr–C": 0.153, "Molière": 0.147}, "formulas'_errors_in_%_of_r²SCAN's_area": {"ZBL": -4.6, "Kr–C": 5.9, "Molière": 1.9}, "nuclear_stopping": {"He on Si": {"energy_in_the_laboratory_eV": 1143, "eV_Å²": {"r²SCAN": 36.0, "ZBL": 34.4}}, "Si on He": {"energy_in_the_laboratory_eV": 8017, "eV_Å²": {"r²SCAN": 253.0, "ZBL": 241.0}}}}, {"energy_eV": 3000, "area_Å²": {"r²SCAN": 0.0413, "LDA": 0.0413, "PBE0": 0.0413, "ωB97M-V": 0.0414, "Hartree–Fock": 0.0414, "MP2": 0.0414, "CCSD(T)": 0.0414, "ZBL": 0.0397, "Kr–C": 0.0432, "Molière": 0.0408}, "formulas'_errors_in_%_of_r²SCAN's_area": {"ZBL": -3.9, "Kr–C": 4.5, "Molière": -1.3}, "nuclear_stopping": {"He on Si": {"energy_in_the_laboratory_eV": 3428, "eV_Å²": {"r²SCAN": 30.9, "ZBL": 29.7}}, "Si on He": {"energy_in_the_laboratory_eV": 24050, "eV_Å²": {"r²SCAN": 217.0, "ZBL": 209.0}}}}]}, "electronic_states": {"about": "In r²SCAN. The screening is the energy as a share of the bare nuclei's repulsion. The spin is the excess of electrons with one spin over those with the other, or 2S. Where S² is well over S(S + 1), the determinant mixes several spin states, and its spin needn't be the true ground state's. Other methods' spins are given where their lowest configuration's differs. A dipole is positive if the second atom's end is. The next configuration's energy is over the lowest's, and is given only where one that was run lies within 1 eV. It has to differ in its numbers of σ, π, δ or φ electrons, or of doubly filled orbitals.", "values": [{"distance_Å": 0.05, "screening": 0.724, "electrons": "10 σ, 6 π", "spin": 2, "S²": 2.01, "highest_filled_level_eV": -7.25, "dipole_D": -0.38, "next_configuration_eV": 0.99, "starts_tried": 9}, {"distance_Å": 0.07, "screening": 0.651, "electrons": "10 σ, 6 π", "spin": 2, "S²": 2.01, "highest_filled_level_eV": -7.56, "dipole_D": -0.69, "starts_tried": 10}, {"distance_Å": 0.1, "screening": 0.56, "electrons": "10 σ, 6 π", "spin": 2, "S²": 2.01, "highest_filled_level_eV": -7.6, "dipole_D": -1.11, "starts_tried": 10}, {"distance_Å": 0.125, "screening": 0.495, "electrons": "10 σ, 6 π", "spin": 2, "S²": 2.01, "highest_filled_level_eV": -7.43, "dipole_D": -1.34, "starts_tried": 10}, {"distance_Å": 0.15, "screening": 0.438, "electrons": "10 σ, 6 π", "spin": 2, "S²": 2.01, "highest_filled_level_eV": -7.24, "dipole_D": -1.47, "starts_tried": 10}, {"distance_Å": 0.2, "screening": 0.35, "electrons": "10 σ, 6 π", "spin": 2, "S²": 2.01, "highest_filled_level_eV": -6.98, "dipole_D": -1.5, "starts_tried": 10}, {"distance_Å": 0.25, "screening": 0.289, "electrons": "10 σ, 6 π", "spin": 2, "S²": 2.01, "highest_filled_level_eV": -6.87, "dipole_D": -1.35, "starts_tried": 10}, {"distance_Å": 0.3, "screening": 0.246, "electrons": "10 σ, 6 π", "spin": 2, "S²": 2.02, "highest_filled_level_eV": -6.91, "dipole_D": -1.14, "starts_tried": 10}, {"distance_Å": 0.35, "screening": 0.215, "electrons": "10 σ, 6 π", "spin": 2, "S²": 2.02, "highest_filled_level_eV": -7.1, "dipole_D": -1.0, "starts_tried": 10}, {"distance_Å": 0.4, "screening": 0.188, "electrons": "10 σ, 6 π", "spin": 2, "S²": 2.03, "highest_filled_level_eV": -6.68, "dipole_D": -1.03, "starts_tried": 10}, {"distance_Å": 0.45, "screening": 0.163, "electrons": "10 σ, 6 π", "spin": 2, "S²": 2.04, "highest_filled_level_eV": -6.27, "dipole_D": -1.15, "starts_tried": 8}, {"distance_Å": 0.5, "screening": 0.139, "electrons": "10 σ, 6 π", "spin": 2, "S²": 2.04, "highest_filled_level_eV": -6.03, "dipole_D": -1.28, "starts_tried": 8}, {"distance_Å": 0.6, "screening": 0.0989, "electrons": "10 σ, 6 π", "spin": 2, "S²": 2.04, "highest_filled_level_eV": -5.81, "dipole_D": -1.48, "starts_tried": 8}, {"distance_Å": 0.7, "screening": 0.0685, "electrons": "10 σ, 6 π", "spin": 2, "S²": 2.04, "highest_filled_level_eV": -5.7, "dipole_D": -1.66, "starts_tried": 8}, {"distance_Å": 0.8, "screening": 0.0468, "electrons": "10 σ, 6 π", "spin": 2, "S²": 2.04, "highest_filled_level_eV": -5.61, "dipole_D": -1.79, "starts_tried": 8}, {"distance_Å": 0.9, "screening": 0.0318, "electrons": "10 σ, 6 π", "spin": 2, "S²": 2.04, "highest_filled_level_eV": -5.51, "dipole_D": -1.88, "starts_tried": 8}, {"distance_Å": 1.0, "screening": 0.0217, "electrons": "10 σ, 6 π", "spin": 2, "S²": 2.03, "highest_filled_level_eV": -5.41, "dipole_D": -1.91, "starts_tried": 8}, {"distance_Å": 1.1, "screening": 0.015, "electrons": "10 σ, 6 π", "spin": 2, "S²": 2.03, "highest_filled_level_eV": -5.29, "dipole_D": -1.89, "starts_tried": 8}, {"distance_Å": 1.2, "screening": 0.0105, "electrons": "10 σ, 6 π", "spin": 2, "S²": 2.03, "highest_filled_level_eV": -5.18, "dipole_D": -1.82, "starts_tried": 8}, {"distance_Å": 1.3, "screening": 0.00754, "electrons": "10 σ, 6 π", "spin": 2, "S²": 2.03, "highest_filled_level_eV": -5.08, "dipole_D": -1.71, "starts_tried": 8}, {"distance_Å": 1.4, "screening": 0.00557, "electrons": "10 σ, 6 π", "spin": 2, "S²": 2.03, "highest_filled_level_eV": -5.0, "dipole_D": -1.57, "starts_tried": 8}, {"distance_Å": 1.5, "screening": 0.00421, "electrons": "10 σ, 6 π", "spin": 2, "S²": 2.03, "highest_filled_level_eV": -4.93, "dipole_D": -1.42, "starts_tried": 10}, {"distance_Å": 1.6, "screening": 0.00324, "electrons": "10 σ, 6 π", "spin": 2, "S²": 2.03, "highest_filled_level_eV": -4.88, "dipole_D": -1.26, "starts_tried": 10}, {"distance_Å": 1.8, "screening": 0.00198, "electrons": "10 σ, 6 π", "spin": 2, "S²": 2.02, "highest_filled_level_eV": -4.83, "dipole_D": -0.94, "starts_tried": 10}, {"distance_Å": 2.0, "screening": 0.0012, "electrons": "10 σ, 6 π", "spin": 2, "S²": 2.01, "highest_filled_level_eV": -4.82, "dipole_D": -0.66, "starts_tried": 10}, {"distance_Å": 2.2, "screening": 0.000694, "electrons": "10 σ, 6 π", "spin": 2, "S²": 2.01, "highest_filled_level_eV": -4.84, "dipole_D": -0.44, "next_configuration_eV": 0.63, "starts_tried": 10}, {"distance_Å": 2.4, "screening": 0.000378, "electrons": "10 σ, 6 π", "spin": 2, "S²": 2.01, "highest_filled_level_eV": -4.85, "dipole_D": -0.29, "next_configuration_eV": 0.39, "starts_tried": 10}, {"distance_Å": 2.6, "screening": 0.000197, "electrons": "10 σ, 6 π", "spin": 2, "S²": 2.01, "highest_filled_level_eV": -4.87, "dipole_D": -0.19, "next_configuration_eV": 0.24, "starts_tried": 11}]}, "convergence_with_the_basis": [{"distance_Å": 0.07, "r²SCAN_eV": {"double_zeta": 3754.3, "triple_zeta": 3751.7, "quadruple_zeta": 3751.4}, "triple_over_quadruple_in_%": 0.0}, {"distance_Å": 0.3, "r²SCAN_eV": {"double_zeta": 332.5, "triple_zeta": 331.1, "quadruple_zeta": 330.9}, "triple_over_quadruple_in_%": 0.1}, {"distance_Å": 0.8, "r²SCAN_eV": {"double_zeta": 23.72, "triple_zeta": 23.59, "quadruple_zeta": 23.58}, "triple_over_quadruple_in_%": 0.0}, {"distance_Å": 1.2, "r²SCAN_eV": {"double_zeta": 3.59, "triple_zeta": 3.526, "quadruple_zeta": 3.521}, "triple_over_quadruple_in_%": 0.1}], "against_VASP": {"about": "How close VASP's PAW files can come. These are other runs than those above: r²SCAN without spin and with Fermi smearing of 0.3 eV, for the pair and its atoms, so that both codes treat spin and occupations alike. The values are free energies. VASP had its PBE-made files, a cubic box of 11 Å and the stated cutoff. Its error is against PySCF with all electrons, and includes those of its frozen cores, its overlapping spheres, its cutoff and its box, and that of PySCF's basis. The box's reached 3.5% in tests with Cs, at 3 eV. VASP's error is given as a percentage only where the all-electron repulsion is over 3 eV. A null is a run that didn't converge or finish, as VASP's may not where its spheres overlap far.", "values": [{"distance_Å": 0.35, "all_electrons_eV": 247.8, "VASP_eV": {"He and Si at 400 eV": 165.4, "He_GW and Si_sv_GW at 900 eV": 358.5}, "error_in_%": {"He and Si at 400 eV": -33.3, "He_GW and Si_sv_GW at 900 eV": 44.7}}, {"distance_Å": 0.4, "all_electrons_eV": 189.8, "VASP_eV": {"He and Si at 400 eV": 128.3, "He_GW and Si_sv_GW at 900 eV": 262.2}, "error_in_%": {"He and Si at 400 eV": -32.4, "He_GW and Si_sv_GW at 900 eV": 38.2}}, {"distance_Å": 0.45, "all_electrons_eV": 146.3, "VASP_eV": {"He and Si at 400 eV": 100.2, "He_GW and Si_sv_GW at 900 eV": 194.4}, "error_in_%": {"He and Si at 400 eV": -31.5, "He_GW and Si_sv_GW at 900 eV": 32.9}}, {"distance_Å": 0.5, "all_electrons_eV": 112.7, "VASP_eV": {"He and Si at 400 eV": 78.6, "He_GW and Si_sv_GW at 900 eV": 145.3}, "error_in_%": {"He and Si at 400 eV": -30.3, "He_GW and Si_sv_GW at 900 eV": 28.9}}, {"distance_Å": 0.6, "all_electrons_eV": 66.93, "VASP_eV": {"He and Si at 400 eV": 48.76, "He_GW and Si_sv_GW at 900 eV": 81.58}, "error_in_%": {"He and Si at 400 eV": -27.1, "He_GW and Si_sv_GW at 900 eV": 21.9}}, {"distance_Å": 0.7, "all_electrons_eV": 39.93, "VASP_eV": {"He and Si at 400 eV": 30.84, "He_GW and Si_sv_GW at 900 eV": 45.91}, "error_in_%": {"He and Si at 400 eV": -22.8, "He_GW and Si_sv_GW at 900 eV": 15.0}}, {"distance_Å": 0.8, "all_electrons_eV": 24.06, "VASP_eV": {"He and Si at 400 eV": 19.98, "He_GW and Si_sv_GW at 900 eV": 26.18}, "error_in_%": {"He and Si at 400 eV": -16.9, "He_GW and Si_sv_GW at 900 eV": 8.8}}, {"distance_Å": 0.9, "all_electrons_eV": 14.7, "VASP_eV": {"He and Si at 400 eV": 13.18, "He_GW and Si_sv_GW at 900 eV": 15.37}, "error_in_%": {"He and Si at 400 eV": -10.3, "He_GW and Si_sv_GW at 900 eV": 4.5}}, {"distance_Å": 1.0, "all_electrons_eV": 9.163, "VASP_eV": {"He and Si at 400 eV": 8.746, "He_GW and Si_sv_GW at 900 eV": 9.359}, "error_in_%": {"He and Si at 400 eV": -4.5, "He_GW and Si_sv_GW at 900 eV": 2.1}}, {"distance_Å": 1.1, "all_electrons_eV": 5.866, "VASP_eV": {"He and Si at 400 eV": 5.805, "He_GW and Si_sv_GW at 900 eV": 5.93}, "error_in_%": {"He and Si at 400 eV": -1.0, "He_GW and Si_sv_GW at 900 eV": 1.1}}, {"distance_Å": 1.2, "all_electrons_eV": 3.885, "VASP_eV": {"He and Si at 400 eV": 3.887, "He_GW and Si_sv_GW at 900 eV": 3.91}, "error_in_%": {"He and Si at 400 eV": 0.1, "He_GW and Si_sv_GW at 900 eV": 0.6}}, {"distance_Å": 1.3, "all_electrons_eV": 2.676, "VASP_eV": {"He and Si at 400 eV": 2.673, "He_GW and Si_sv_GW at 900 eV": 2.687}}, {"distance_Å": 1.4, "all_electrons_eV": 1.921, "VASP_eV": {"He and Si at 400 eV": 1.914, "He_GW and Si_sv_GW at 900 eV": 1.923}}, {"distance_Å": 1.5, "all_electrons_eV": 1.435, "VASP_eV": {"He and Si at 400 eV": 1.427, "He_GW and Si_sv_GW at 900 eV": 1.433}}]}, "run_times": ["a free atom's levels in PySCF, in r²SCAN and then Hartree–Fock, to choose its frozen core, 2 runs (1 atoms): 2 s each on 16 vCPUs (AMD EPYC).", "all-electron runs of a free atom in PySCF: a search of its configurations in r²SCAN, and then LDA, PBE0, ωB97M-V, Hartree–Fock, MP2 and CCSD(T), 2 runs (1 atoms): 6 to 12 s each on 16 vCPUs (AMD EPYC).", "all-electron runs of the pair at each distance in PySCF: a search of its configurations in r²SCAN, and then LDA, PBE0, ωB97M-V, Hartree–Fock, MP2 and CCSD(T) (2 atoms): 254 s on 16 vCPUs (AMD EPYC).", "a search of the pair's configurations, in all-electron Hartree–Fock in PySCF (2 atoms): 27 s on 16 vCPUs (AMD EPYC).", "all-electron r²SCAN single points without spin in PySCF, of the pair and its atoms (2 atoms): 15 s on 16 vCPUs (AMD EPYC)."]}